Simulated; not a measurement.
{"formula": "Nb2Mn3Co", "space_group": "P6_3/mmc", "property": "electric field gradients and quadrupole couplings", "method": {"name": "r²SCAN", "program": "dft", "known_error": "In our tests on 74 crystals, none a known magnet or with a U, 83 quadrupole couplings lay typically 10% from the measured ones, but small ones can be far off, and in four salts with nearly degenerate d orbitals Fe's Mössbauer splittings were mostly 1.6 to 3 times too large."}, "notes": ["The gradients are for atoms at rest. Vzz is the tensor's principal value of largest size. A coupling is the size of eQVzz/h, for the isotope's tabulated quadrupole moment Q (Stone, IAEA, INDC(NDS)-0833, 2021).", "The remaining notes are on the crystal's structure and ground state.", "r²SCAN puts the magnetic metals Cr, Fe and Co too low in energy beside many of their compounds, so one that has been made can seem unstable, most of all where that element is among its competing phases.", "r²SCAN can give a metal moments that are too large, or that the real one lacks, and can choose the wrong order."], "caution": "Some of these results are doubtful; see the notes after them.", "structure": {"cell": {"a": 4.965, "c": 7.871}, "sites": [["Nb", "4f", "1/3", "2/3", 0.0659], ["Mn", "6h", 0.8306, 0.6612, 0.25], ["Co", "2a", 0, 0, 0]], "relaxed_in": "r²SCAN", "starting_structure": "a calculated one from the Alexandria database"}, "values": {"sites": {"Nb": {"Vzz_1e21_V_per_m2": 0.99, "asymmetry": 0.49, "Vzz_axis": "towards a neighbouring Nb", "isotope": "93Nb", "quadrupole_coupling_size_MHz": 7.68, "highest_NQR_line_MHz": 1.25}, "Mn": {"Vzz_1e21_V_per_m2": -1.47, "asymmetry": 0.65, "isotope": "55Mn", "quadrupole_coupling_size_MHz": 11.7, "highest_NQR_line_MHz": 3.29}, "Co": {"Vzz_1e21_V_per_m2": -4.22, "asymmetry": 0.09, "isotope": "59Co", "quadrupole_coupling_size_MHz": 42.8, "highest_NQR_line_MHz": 9.17}}}, "ground_state": {"method": "r²SCAN", "program": "dft", "energy_above_hull_meV_per_atom": 40, "magnetic_order": "antiferromagnetic"}, "notes_on_the_results": {"notes": ["By Löwdin's projections, Nb's d orbitals hold 4.45 electrons, and dxy + dx²−y² − (dxz + dyz)/2 − dz² is −0.02, with z along the axis of Vzz. These counts move charge from anions to cations, so they compare only between sites with like neighbours, and to about 0.03 electron. A positive imbalance makes Vzz more positive, but uneven p orbitals, which aren't counted, often outweigh it.", "At Mn and Co, a coarser mesh of k-points may change the gradient by up to a quarter, or by 0.04 × 10²¹ V/m² where it is small.", "The gradients are those of the magnetic state, whose order, uneven filling of the orbitals or slight distortion can give a site a gradient or an asymmetry that the structure's symmetry forbids. Where it makes a site's atoms differ, the largest is given. Vzz runs from −1.47 to −1.25 at Mn. An NQR line leaves out the hyperfine field of that order, which would split it.", "The remaining notes are on the crystal's structure and ground state.", "In its magnetic order, a distortion strains the crystal by up to 1.3% and shifts atoms by up to 0.05 Å, which is averaged out in the structure that is given."]}, "run_times": {"this_property": ["r²SCAN single point with electric field gradients, 2 runs (24 atoms, spin-polarised): 61 s (280 k-points) and 2.5 min (540 k-points) on 16 vCPUs (AMD EPYC).", "r²SCAN single point (24 atoms, 280 k-points, spin-polarised): 73 s on 16 vCPUs (AMD EPYC).", "Together these used 76 vCPU-minutes."]}}